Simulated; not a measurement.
{"material": "NiAs₂ on Si(001)", "family": "metallic compounds on silicon and germanium", "design": {"semiconductor": "Si", "face": "(001)", "contact": "NiAs2"}, "name": "NiAs₂ on Si(001)", "semiconductor": "Si", "semiconductor_face": "(001)", "contact": "NiAs2", "contact_structure": "relaxed from COD 9012572", "contact_space_group": "Pnnm", "spin": "none, so any magnetic order is left out", "terminating_element": null, "segregated_element": null, "method": "Periodic cells of alternating semiconductor and contact, each with two interfaces and its own orientation of the contact, which takes the strain. The learned potential PET-MAD chose each cell's endings and arrangement. Our DFT code then relaxed all but the semiconductor's middle in r²SCAN (PAW, 480 eV). A barrier joins r²SCAN's Fermi level to the bulk's HSE06 band edges through the electrostatic potential in that middle, with spin–orbit coupling in the valence edge. It and the interface energy are means of the cell's two interfaces. The interface energy is against the bulk semiconductor and the strained contact, whose strain energy is the learned potential's, at the chemical potentials given, which are in the middle of any range that is left free, and against the pure element for any added atoms. That with no reservoir has each cell at the potentials that favour it least, of those that the two crystals allow. A relaxation has settled once its forces are under 0.12 eV/Å and the next step promises under 0.03 eV, or once they are under 0.35 eV/Å and two steps have gained under 0.03 eV.", "check_against_measurements": {"summary": "This method failed its comparison with measurements on such contacts. Against published barriers of 12 compound contacts on Si and Ge, half of them sputtered nitrides and most with one reading, it was 0.30 eV off (root mean square). The difference between two contacts was 0.36 eV off, which is worse than the 0.26 eV of predicting none, and had the right sign in only 7 of 18 pairs that differ by 0.2 eV or more. Three of the nitrides, including the worst miss, had an amorphous layer at the interface, which the calculation lacks, but it fails without them too. SiGe and interface energies are unchecked. So these values are this method's, and aren't known to be a real contact's.", "properties": {}}, "notes": ["with one cell, the barrier is that of the arrangement found, and another search could give a different one", "arsenic's chemical potential is against its layers as r²SCAN relaxed them, which lie much further apart than in grey arsenic", "every interface is clean and at 0 K; the search lets the outer 3 to 4 Å of each crystal mix, which for a reactive metal can take up most or all of the contact, as that may be only 11 Å thick", "the search is short and can miss the lowest arrangement, and the barriers have no image lowering or band bending", "the k-mesh is shifted to leave out the zone's centre, so states at a band's very edge aren't sampled; a negative barrier means that the Fermi level lies in the band, and its size is rough", "VASP supplied the band edges' small steps from the k-mesh to the true extrema, and the spin–orbit shift"], "electron_barrier_eV": 0.56, "hole_barrier_eV": 0.56, "hse06_band_gap_eV": 1.12, "interface_energy_J_per_m2": 0.83, "interface_energy_with_no_reservoir_J_per_m2": 0.87, "values_are": "means over the cells", "cells_without_a_result": 0, "barrier_standard_error_eV": 0.14, "barrier_standard_error_is": "from the 0.14 eV by which such a contact's cells usually scatter", "chemical_potentials_against_the_elements_eV": {"Si": 0.0, "Ni": -0.42, "As": -0.21}, "cells": [{"contact_face": "(101)", "contact_strains_percent": [5.4, 2.5], "area_angstrom2": 74.0, "formula": "As38Ni20Si88", "electron_barrier_eV": 0.56, "hole_barrier_eV": 0.56, "interface_energy_J_per_m2": 0.83, "rough_electron_barriers_at_the_semiconductors_upper_and_lower_faces_from_the_field_in_its_middle_eV": [0.44, 0.68], "k_mesh": [4, 4, 1], "largest_force_eV_per_angstrom": 0.066, "relaxation_settled": true, "thickest_mixed_layer_angstrom": 0.2, "contact_atoms": 58, "contact_atoms_over_3.6_angstrom_from_the_semiconductors": 38, "structure_from_the_learned_potential": {"lattice_angstrom": [[3.846, 7.693, 0.0], [-7.693, 3.846, 0.0], [1.81, -1.381, 37.483]], "species": ["Ni", "Ni", "Ni", "Ni", "As", "As", "As", "As", "As", "As", "As", "As", "Ni", "Ni", "Ni", "Ni", "Si", "Si", "Si", "Si", "Si", "Si", "Si", "Si", "Si", "Si", "Si", "Si", "Si", "Si", "Si", "Si", "Si", "Si", "Si", "Si", "Si", "Si", "Si", "Si", "Si", "Si", "Si", "Si", "Si", "Si", "Si", "Si", "Si", "Si", "Si", "Si", "Si", "Si", "Si", "Si", "Si", "Si", "Si", "Si", "Si", "Si", "Si", "Si", "Si", "Si", "Si", "Si", "Si", "Si", "Si", "Si", "Si", "Si", "Si", "Si", "Si", "Si", "Si", "Si", "Si", "Si", "Si", "Si", "Si", "Si", "Si", "Si", "Si", "Si", "Si", "Si", "Si", "Si", "Si", "Si", "Si", "Si", "Si", "Si", "Si", "Si", "Si", "As", "Si", "As", "As", "As", "As", "As", "Ni", "Ni", "Ni", "Ni", "As", "As", "As", "As", "As", "As", "As", "As", "Ni", "Ni", "Ni", "Ni", "As", "As", "As", "As", "As", "As", "As", "As", "Ni", "Ni", "Ni", "Ni", "As", "As", "As", "As", "As", "As", "As", "As"], "cartesian_positions_angstrom": [[-5.3, 6.77, -15.284], [-3.33, 10.655, -15.24], [-1.346, 4.837, -15.223], [0.507, 8.658, -15.21], [1.001, 4.759, -14.793], [-1.368, 7.227, -14.739], [-4.772, 2.82, -14.596], [0.489, 1.49, -14.593], [-4.351, 6.091, -13.249], [-4.406, 10.205, -13.218], [1.488, 8.148, -13.078], [-1.71, 4.132, -12.946], [-5.412, 8.125, -12.938], [-2.109, 6.595, -12.67], [-3.458, 2.585, -12.6], [-0.634, 1.929, -12.419], [0.418, 3.905, -11.73], [-4.731, 4.136, -11.736], [-0.357, 7.561, -11.634], [-7.129, 3.884, -11.522], [-3.713, 7.746, -11.437], [-0.061, 9.588, -10.393], [0.046, 5.698, -10.235], [-0.029, 2.008, -10.218], [-3.904, 5.764, -10.165], [-3.731, 9.702, -10.109], [-2.0, 1.923, -8.934], [-1.913, 5.699, -8.882], [1.956, 5.802, -8.853], [-1.829, 9.639, -8.808], [-5.814, 5.815, -8.81], [-1.895, 7.657, -7.514], [1.92, 7.722, -7.507], [-1.942, 3.811, -7.498], [1.922, 3.888, -7.465], [-5.763, 3.872, -7.462], [0.009, 7.687, -6.126], [-3.843, 3.852, -6.112], [-3.827, 7.692, -6.133], [-7.7, 3.852, -6.126], [-0.014, 3.846, -6.126], [0.0, 9.616, -4.76], [-3.846, 5.77, -4.76], [-3.846, 9.616, -4.76], [0.0, 1.923, -4.76], [0.0, 5.77, -4.76], [1.923, 5.77, -3.4], [-1.923, 1.923, -3.4], [-1.923, 5.77, -3.4], [-1.923, 9.616, -3.4], [-5.77, 5.77, -3.4], [1.923, 7.693, -2.04], [-1.923, 3.846, -2.04], [-1.923, 7.693, -2.04], [-5.77, 3.846, -2.04], [-5.77, 7.693, -2.04], [-3.846, 7.693, -0.68], [-7.693, 3.846, -0.68], [0.0, 3.846, -0.68], [0.0, 7.693, -0.68], [-3.846, 3.846, -0.68], [-3.846, 9.616, 0.68], [0.0, 1.923, 0.68], [0.0, 5.77, 0.68], [0.0, 9.616, 0.68], [-3.846, 5.77, 0.68], [-1.923, 5.77, 2.04], [-1.923, 9.616, 2.04], [-5.77, 5.77, 2.04], [1.923, 5.77, 2.04], [-1.923, 1.923, 2.04], [-1.923, 7.693, 3.4], [-5.77, 3.846, 3.4], [-5.77, 7.693, 3.4], [1.923, 7.693, 3.4], [-1.923, 3.846, 3.4], [0.0, 3.846, 4.76], [0.0, 7.693, 4.76], [-3.846, 3.846, 4.76], [-3.846, 7.693, 4.76], [-3.846, 11.539, 4.76], [-0.014, 5.774, 6.14], [-0.008, 9.617, 6.123], [-3.829, 5.756, 6.126], [-3.843, 9.615, 6.121], [-0.008, 1.929, 6.108], [-5.772, 5.711, 7.439], [1.927, 5.81, 7.476], [-1.928, 2.021, 7.475], [-1.925, 9.543, 7.494], [-1.931, 5.75, 7.549], [-5.759, 7.661, 8.735], [1.946, 7.809, 8.795], [-5.764, 3.771, 8.818], [-1.969, 7.651, 8.943], [-1.924, 3.863, 8.991], [0.005, 0.024, 10.174], [0.12, 3.832, 10.215], [-3.969, 7.612, 10.251], [0.049, 7.702, 10.176], [-3.922, 3.897, 10.303], [-4.602, 9.626, 11.294], [0.77, 1.89, 11.432], [0.639, 5.796, 11.522], [-4.492, 5.768, 11.682], [-0.399, 9.597, 11.604], [-4.048, 9.728, 13.561], [0.114, 1.526, 13.681], [-2.05, 4.045, 13.746], [-1.79, 7.27, 13.778], [-1.661, 9.626, 13.772], [-3.701, 5.764, 13.883], [2.227, 7.696, 14.257], [0.228, 3.806, 14.35], [-3.105, 1.796, 13.832], [-5.468, 4.203, 14.383], [-5.096, 7.567, 14.406], [0.382, 6.179, 14.504], [-2.557, 5.114, 16.072], [3.222, 7.227, 16.301], [-2.114, 8.512, 15.998], [-0.258, 2.831, 16.392], [-4.05, 7.108, 16.529], [-2.038, 1.302, 16.763], [-0.158, 5.165, 16.654], [-5.933, 3.301, 16.58], [2.222, 5.123, 17.178], [-3.571, 3.13, 17.186], [-5.858, 5.63, 17.211], [-0.084, 7.56, 17.137], [-3.224, 7.232, 18.829], [-1.294, 1.468, 19.002], [-2.778, 10.587, 18.881], [-0.881, 4.809, 18.914], [-4.675, 9.106, 19.394], [-2.774, 3.345, 19.459], [-0.833, 7.189, 19.39], [-6.588, 5.265, 19.451], [1.543, 7.123, 20.008], [-4.221, 5.232, 19.966], [1.133, 3.804, 19.983], [-0.788, 9.558, 19.986], [-3.897, 9.283, 21.608], [-1.956, 3.435, 21.736], [0.374, 1.072, 21.68], [-1.562, 6.873, 21.646]]}, "structure_relaxed_in_r2scan": {"lattice_angstrom": [[3.846, 7.693, 0.0], [-7.693, 3.846, 0.0], [1.826, -1.417, 37.482]], "species": ["Ni", "Ni", "Ni", "Ni", "As", "As", "As", "As", "As", "As", "As", "As", "Ni", "Ni", "Ni", "Ni", "Si", "Si", "Si", "Si", "Si", "Si", "Si", "Si", "Si", "Si", "Si", "Si", "Si", "Si", "Si", "Si", "Si", "Si", "Si", "Si", "Si", "Si", "Si", "Si", "Si", "Si", "Si", "Si", "Si", "Si", "Si", "Si", "Si", "Si", "Si", "Si", "Si", "Si", "Si", "Si", "Si", "Si", "Si", "Si", "Si", "Si", "Si", "Si", "Si", "Si", "Si", "Si", "Si", "Si", "Si", "Si", "Si", "Si", "Si", "Si", "Si", "Si", "Si", "Si", "Si", "Si", "Si", "Si", "Si", "Si", "Si", "Si", "Si", "Si", "Si", "Si", "Si", "Si", "Si", "Si", "Si", "Si", "Si", "Si", "Si", "Si", "Si", "As", "Si", "As", "As", "As", "As", "As", "Ni", "Ni", "Ni", "Ni", "As", "As", "As", "As", "As", "As", "As", "As", "Ni", "Ni", "Ni", "Ni", "As", "As", "As", "As", "As", "As", "As", "As", "Ni", "Ni", "Ni", "Ni", "As", "As", "As", "As", "As", "As", "As", "As"], "cartesian_positions_angstrom": [[-5.31, 6.795, -15.278], [-3.34, 10.674, -15.253], [-1.355, 4.872, -15.186], [0.511, 8.681, -15.205], [0.998, 4.788, -14.758], [-1.373, 7.276, -14.742], [-4.773, 2.832, -14.574], [0.497, 1.5, -14.554], [-4.384, 6.084, -13.246], [-4.391, 10.247, -13.212], [1.471, 8.148, -13.072], [-1.707, 4.136, -12.91], [-5.391, 8.141, -12.919], [-2.119, 6.58, -12.712], [-3.42, 2.588, -12.598], [-0.622, 1.922, -12.42], [0.435, 3.896, -11.723], [-4.728, 4.114, -11.691], [-0.374, 7.536, -11.612], [-7.118, 3.876, -11.476], [-3.683, 7.737, -11.434], [-0.068, 9.579, -10.394], [0.047, 5.679, -10.215], [-0.028, 2.012, -10.212], [-3.91, 5.772, -10.141], [-3.739, 9.688, -10.087], [-2.002, 1.923, -8.939], [-1.913, 5.688, -8.873], [1.952, 5.787, -8.839], [-1.826, 9.627, -8.799], [-5.82, 5.809, -8.797], [-1.892, 7.65, -7.509], [1.918, 7.72, -7.508], [-1.944, 3.802, -7.494], [1.92, 3.88, -7.455], [-5.764, 3.864, -7.457], [0.008, 7.685, -6.125], [-3.844, 3.853, -6.109], [-3.826, 7.691, -6.13], [-7.702, 3.85, -6.126], [-0.016, 3.844, -6.122], [0.0, 9.616, -4.76], [-3.846, 5.77, -4.76], [-3.846, 9.616, -4.76], [0.0, 1.923, -4.76], [0.0, 5.77, -4.76], [1.923, 5.77, -3.4], [-1.923, 1.923, -3.4], [-1.923, 5.77, -3.4], [-1.923, 9.616, -3.4], [-5.77, 5.77, -3.4], [1.923, 7.693, -2.04], [-1.923, 3.846, -2.04], [-1.923, 7.693, -2.04], [-5.77, 3.846, -2.04], [-5.77, 7.693, -2.04], [-3.846, 7.693, -0.68], [-7.693, 3.846, -0.68], [0.0, 3.846, -0.68], [0.0, 7.693, -0.68], [-3.846, 3.846, -0.68], [-3.846, 9.616, 0.68], [0.0, 1.923, 0.68], [0.0, 5.77, 0.68], [0.0, 9.616, 0.68], [-3.846, 5.77, 0.68], [-1.923, 5.77, 2.04], [-1.923, 9.616, 2.04], [-5.77, 5.77, 2.04], [1.923, 5.77, 2.04], [-1.923, 1.923, 2.04], [-1.923, 7.693, 3.4], [-5.77, 3.846, 3.4], [-5.77, 7.693, 3.4], [1.923, 7.693, 3.4], [-1.923, 3.846, 3.4], [0.0, 3.846, 4.76], [0.0, 7.693, 4.76], [-3.846, 3.846, 4.76], [-3.846, 7.693, 4.76], [-3.846, 11.539, 4.76], [-0.011, 5.774, 6.137], [-0.003, 9.617, 6.123], [-3.83, 5.756, 6.125], [-3.842, 9.613, 6.12], [-0.01, 1.929, 6.105], [-5.777, 5.712, 7.436], [1.928, 5.806, 7.477], [-1.923, 2.013, 7.477], [-1.921, 9.546, 7.49], [-1.926, 5.747, 7.536], [-5.759, 7.657, 8.732], [1.95, 7.801, 8.792], [-5.755, 3.775, 8.804], [-1.954, 7.645, 8.925], [-1.919, 3.866, 8.979], [0.016, 0.025, 10.158], [0.118, 3.83, 10.217], [-3.95, 7.599, 10.227], [0.056, 7.701, 10.169], [-3.913, 3.882, 10.28], [-4.579, 9.613, 11.271], [0.779, 1.885, 11.431], [0.671, 5.794, 11.505], [-4.476, 5.758, 11.657], [-0.45, 9.592, 11.578], [-4.05, 9.743, 13.554], [0.128, 1.528, 13.699], [-2.053, 4.042, 13.696], [-1.795, 7.262, 13.704], [-1.694, 9.626, 13.831], [-3.708, 5.749, 13.871], [2.212, 7.73, 14.268], [0.244, 3.82, 14.344], [-3.119, 1.813, 13.798], [-5.472, 4.197, 14.421], [-5.059, 7.588, 14.4], [0.361, 6.196, 14.514], [-2.573, 5.127, 16.032], [3.21, 7.232, 16.309], [-2.118, 8.534, 15.976], [-0.25, 2.842, 16.396], [-4.064, 7.165, 16.547], [-2.045, 1.309, 16.777], [-0.162, 5.201, 16.651], [-5.948, 3.308, 16.62], [2.213, 5.145, 17.205], [-3.566, 3.144, 17.17], [-5.864, 5.655, 17.236], [-0.101, 7.584, 17.136], [-3.24, 7.234, 18.826], [-1.298, 1.481, 18.996], [-2.787, 10.598, 18.895], [-0.885, 4.81, 18.917], [-4.682, 9.1, 19.414], [-2.783, 3.357, 19.453], [-0.845, 7.196, 19.39], [-6.598, 5.28, 19.484], [1.545, 7.132, 20.016], [-4.22, 5.241, 19.98], [1.118, 3.815, 20.02], [-0.791, 9.568, 19.99], [-3.912, 9.272, 21.614], [-1.961, 3.41, 21.736], [0.405, 1.062, 21.712], [-1.552, 6.87, 21.666]]}}], "run_times": ["structure search with the learned potential PET-MAD, 2 runs (118 to 146 atoms): 452 to 778 s each on 16 vCPUs (AMD EPYC).", "r²SCAN relaxation in our DFT code (146 atoms): 90 s on 16 vCPUs (AMD EPYC).", "r²SCAN single point in our DFT code (146 atoms): 772 s on 16 vCPUs (AMD EPYC)."]}